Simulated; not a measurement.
{"material": "amorphous SiO₂/largely crystalline HfO₂ with an oxide layer of 50% Dy and 50% Zr, at 3.6×10¹⁴ cations/cm²", "family": "thinner and thicker dipole layers between amorphous silica and largely crystalline hafnia", "design": {"dopant": "Dy", "codopant": "Zr", "share": 50, "cations": 4}, "added_cations_1e14_per_cm2": {"Dy": 1.81, "Zr": 1.81}, "method": "Learned potentials made this structure. NEP89 quenched the two films, and PET-MAD relaxed them, and then, with every mass set to 25 u, melted the middle of the stack at 5000 K, held it at 3200 K for 4.5 ps, cooled it to 1400 K in 9 ps and then to 100 K, and relaxed it. r²SCAN in our DFT code at 500 eV (PAW, Γ point, dipole correction) then relaxed it for up to 12 steps, towards 0.12 eV/Å. Atoms tagged 0 stayed where the potentials put them, and those tagged 2 moved as one body. The undoped stacks' and crystalline oxides' values were calculated beforehand in our DFT code, with the same PAW files. A threshold shift is the vacuum step of a blank, which is the same stack with a layer of HfO₂, less this stack's. The learned potential is poor for open 4f shells, so it melted Y in place of Dy, and only the DFT relaxation tells the two apart. There Dy is trivalent, with its 4f electrons held in the core, so their levels are left out of the gap. The blank's layer has as many cations as this one. What HSE06 adds to the blank is taken from a blank with eight. No cell was tested for whether bonds still join the silica to the hafnia.", "check_against_measurements": "At this dose the method failed its check. With La, Al and Y, mean shifts from the blank were 0.165 V off, where predicting no shift gives 0.166, though the three came out in the measured order. From the stack with no layer, which wasn't the check's zero, they were 0.05 V off. The measured values were interpolated or scaled from other doses, and the other elements and quantities are unchecked at this one. Measured with Dy alone, in other stacks: about −0.25 V from a 1 nm cap, of which an unknown share reached the interface (Van Elshocht et al., Journal of Vacuum Science and Technology B 27, 209, 2009). No measured shift was compared for Zr.", "limits": "There is no silicon channel, gate metal or fixed charge, and the layer was put at the interface by hand. The potentials have no explicit long-range electrostatics. PET-MAD's energies favour large dipoles more than r²SCAN's do, so it probably exaggerates differences between layers. The slab's free faces can set its gap. The melt's height is fixed by an assumed volume for each oxide, which the added thickness mostly repeats.", "note": "This is one small glass. Its step scatters from glass to glass by 0.6 to 1.2 V, depending on the layer, so only the mean of many is a prediction. A state's shares are as our DFT code divides it among the atoms, and another division would give other shares.", "caution": "Some of these results are doubtful; see the notes after them.", "zero_of_the_shifts": "The blank only adds HfO₂ to HfO₂, which should shift nothing, yet its vacuum step lies 0.21 ± 0.05 V from that of the stack with no layer, for an unknown cause. So the zero of these shifts is unsure by about that much, and those from the blank were mostly more negative than the measured ones. This layer's mean shift is negative from the blank and positive from the stack with no layer, so the calculation doesn't show which way it moves a threshold.", "threshold_shift_of_all_cells_V": {"mean": -0.064, "standard_error": 0.065, "cells": 128, "mean_from_the_stack_with_no_layer": 0.15}, "r2SCAN": {"vacuum_step_hafnia_less_silica_eV": -1.302, "slab_gap_eV": 4.533, "highest_filled_state_shares": {"O": 0.95, "Si": 0.0, "Hf": 0.04, "Zr": 0.0, "Dy": 0.0}, "lowest_empty_state_shares": {"O": 0.39, "Si": 0.0, "Hf": 0.61, "Zr": 0.0, "Dy": 0.0}, "threshold_shift_V": 0.383, "largest_force_left_eV_per_angstrom": 0.296, "dopants": {"Dy": {"effective_coordination_number": 4.34, "oxygen_bond_angstrom": 2.211, "share_of_its_oxygens_on_Si": 0.43, "share_of_its_oxygens_on_Hf": 0.57}, "Zr": {"effective_coordination_number": 4.92, "oxygen_bond_angstrom": 2.062, "share_of_its_oxygens_on_Si": 0.3, "share_of_its_oxygens_on_Hf": 0.7}}, "Si_O_Si_bridges": 43, "oxygens_on_one_Si": 10, "O_O_bonds": 0}, "structure_from_the_learned_potentials": {"cell_angstrom": [10.5, 10.5, 28.0], "elements": "O Si O Si O O O O O O Si O Si O O O O Si O Si O O O Si O O Si O O O O Si Si Si O O Si O Si O O O O O O O Si Si Si O Si O Si Si O Si O O O O Si O Si Si O O O O O O Si O O Hf O O Hf Hf Hf Hf O Hf O O Hf O Hf Hf Hf Hf O Hf O O O Hf O O Hf Hf O O O O O O O O O O O Hf Hf O O O O O Hf O Hf Hf O Hf Hf O O O Hf O O O O O O O Hf O O O O O O O O O Zr Zr O Dy O O O Dy O", "tags": "01110011101001001010010001100110000011100011000111010000011110111111101121121222211212222111122112211222212212121121222121121112222112111112121111111111111", "positions_angstrom": [[3.092, 1.121, 7.653], [0.935, 9.317, 10.477], [5.404, 5.846, 9.742], [6.613, 8.871, 11.234], [2.183, 6.984, 5.862], [3.866, 6.94, 7.902], [1.783, 2.041, 9.817], [10.233, 8.406, 9.818], [5.374, 1.831, 12.167], [9.058, 6.115, 8.571], [4.475, 0.495, 12.363], [5.565, 9.463, 7.494], [1.804, 0.98, 8.618], [0.138, 5.955, 10.577], [3.583, 2.873, 5.839], [0.832, 9.074, 6.5], [8.911, 2.631, 10.71], [8.568, 6.41, 7.06], [2.948, 0.82, 11.877], [7.041, 9.083, 8.056], [3.903, 4.361, 8.136], [10.204, 6.816, 13.133], [1.005, 6.893, 8.173], [4.42, 4.039, 6.622], [9.868, 6.897, 6.171], [6.726, 7.235, 11.511], [5.4, 3.28, 11.416], [9.535, 0.22, 5.492], [8.294, 2.97, 8.121], [0.767, 2.503, 12.159], [5.11, 9.559, 11.654], [8.001, 0.454, 6.025], [0.483, 0.132, 6.227], [3.167, 1.306, 6.048], [6.786, 10.088, 5.287], [8.024, 4.979, 6.438], [3.205, 5.384, 11.751], [0.088, 5.068, 15.707], [5.897, 4.44, 17.316], [7.524, 7.674, 7.302], [7.779, 2.079, 5.846], [0.487, 0.898, 7.674], [6.969, 9.054, 9.671], [5.717, 6.071, 17.029], [7.997, 10.326, 7.554], [5.934, 3.531, 6.828], [3.774, 6.914, 6.258], [7.835, 3.354, 9.712], [1.53, 1.396, 11.3], [4.485, 0.064, 13.91], [7.532, 3.424, 6.77], [6.186, 4.586, 12.04], [3.947, 5.738, 9.009], [5.308, 9.598, 5.897], [4.627, 8.132, 5.546], [0.841, 7.464, 6.649], [4.285, 0.281, 5.48], [7.778, 4.938, 10.158], [6.27, 2.896, 10.05], [1.919, 9.961, 9.33], [9.672, 2.87, 12.143], [4.343, 5.45, 5.794], [10.334, 6.845, 9.298], [6.541, 5.716, 10.888], [9.68, 4.455, 12.456], [1.752, 5.219, 12.475], [3.869, 3.867, 11.465], [2.888, 5.876, 10.207], [8.976, 2.144, 13.395], [1.712, 0.873, 5.415], [0.232, 5.616, 12.134], [4.752, 3.459, 16.66], [3.72, 3.059, 20.706], [9.18, 6.344, 15.052], [2.637, 4.846, 18.992], [8.92, 8.306, 22.661], [0.835, 8.492, 13.65], [10.217, 3.055, 22.289], [2.306, 8.307, 21.188], [4.969, 3.055, 22.291], [6.441, 10.055, 20.899], [3.815, 9.947, 18.642], [5.397, 8.839, 15.67], [8.969, 6.554, 20.703], [1.509, 8.294, 16.886], [8.92, 1.308, 22.661], [10.217, 6.554, 22.289], [10.218, 10.054, 22.29], [7.554, 1.305, 21.185], [1.281, 5.003, 17.286], [2.459, 8.508, 14.77], [3.722, 2.963, 18.431], [5.131, 8.345, 18.332], [8.969, 10.054, 20.704], [3.671, 8.308, 22.664], [6.779, 8.06, 16.911], [1.579, 8.507, 11.737], [3.671, 4.812, 22.665], [2.305, 4.808, 21.189], [4.053, 6.498, 18.525], [7.296, 3.574, 17.04], [0.861, 4.805, 22.711], [3.671, 1.308, 22.664], [8.921, 4.807, 22.662], [1.192, 6.557, 20.9], [2.603, 8.256, 18.993], [8.971, 3.055, 20.703], [6.114, 8.304, 22.709], [10.264, 4.505, 18.501], [6.442, 3.055, 20.9], [9.699, 2.29, 16.67], [4.968, 10.054, 22.29], [1.003, 1.19, 17.571], [8.314, 6.638, 16.881], [6.113, 1.305, 22.712], [0.16, 7.798, 15.488], [1.192, 3.055, 20.902], [1.192, 10.057, 20.901], [7.555, 4.805, 21.186], [7.427, 9.97, 17.059], [2.304, 1.306, 21.19], [9.162, 6.341, 18.666], [2.028, 2.999, 17.193], [7.554, 8.306, 21.186], [8.803, 10.2, 18.55], [2.777, 6.54, 16.948], [7.255, 1.186, 14.969], [3.72, 10.056, 20.706], [4.968, 6.554, 22.289], [6.441, 6.555, 20.899], [3.72, 6.558, 20.705], [7.854, 4.823, 19.14], [7.914, 8.196, 14.876], [0.863, 8.306, 22.713], [7.6, 9.614, 12.269], [2.472, 1.258, 19.083], [8.806, 3.019, 18.55], [5.145, 4.541, 18.809], [2.541, 10.148, 17.053], [0.863, 1.304, 22.713], [0.452, 6.9, 17.99], [6.113, 4.804, 22.711], [8.059, 8.245, 18.956], [10.168, 10.028, 13.95], [0.014, 9.808, 17.47], [4.79, 1.108, 17.993], [8.24, 10.024, 14.102], [8.418, 2.932, 15.207], [0.409, 0.206, 11.177], [5.456, 0.568, 15.943], [7.685, 1.344, 19.068], [10.2, 1.397, 18.98], [8.026, 4.764, 14.674], [4.359, 8.221, 13.855], [4.038, 6.434, 12.631]]}, "structure_after_r2SCAN": {"cell_angstrom": [10.5, 10.5, 28.0], "elements": "O Si O Si O O O O O O Si O Si O O O O Si O Si O O O Si O O Si O O O O Si Si Si O O Si O Si O O O O O O O Si Si Si O Si O Si Si O Si O O O O Si O Si Si O O O O O O Si O O Hf O O Hf Hf Hf Hf O Hf O O Hf O Hf Hf Hf Hf O Hf O O O Hf O O Hf Hf O O O O O O O O O O O Hf Hf O O O O O Hf O Hf Hf O Hf Hf O O O Hf O O O O O O O Hf O O O O O O O O O Zr Zr O Dy O O O Dy O", "tags": "01110011101001001010010001100110000011100011000111010000011110111111101121121222211212222111122112211222212212121121222121121112222112111112121111111111111", "positions_angstrom": [[3.092, 1.121, 7.653], [1.015, 9.228, 10.531], [5.417, 5.774, 9.692], [6.651, 8.758, 11.238], [2.183, 6.984, 5.862], [3.866, 6.94, 7.902], [1.759, 2.02, 9.818], [10.313, 8.233, 9.982], [5.394, 1.732, 12.198], [9.058, 6.115, 8.571], [4.496, 0.383, 12.31], [5.565, 9.463, 7.494], [1.804, 0.98, 8.618], [0.201, 5.573, 10.371], [3.583, 2.873, 5.839], [0.832, 9.074, 6.5], [8.99, 2.551, 10.623], [8.568, 6.41, 7.06], [3.017, 0.745, 11.752], [7.041, 9.083, 8.056], [3.903, 4.361, 8.136], [9.988, 6.628, 12.746], [1.005, 6.893, 8.173], [4.42, 4.039, 6.622], [9.868, 6.897, 6.171], [6.695, 7.122, 11.442], [5.406, 3.162, 11.405], [9.535, 0.22, 5.492], [8.294, 2.97, 8.121], [0.839, 2.441, 12.14], [5.145, 9.478, 11.598], [8.001, 0.454, 6.025], [0.483, 0.132, 6.227], [3.167, 1.306, 6.048], [6.786, 10.088, 5.287], [8.024, 4.979, 6.438], [3.192, 5.228, 11.709], [-0.28, 3.967, 15.448], [5.823, 3.551, 17.029], [7.524, 7.674, 7.302], [7.779, 2.079, 5.846], [0.487, 0.898, 7.674], [7.017, 9.027, 9.677], [5.633, 5.171, 16.728], [7.997, 10.326, 7.554], [5.934, 3.531, 6.828], [3.774, 6.914, 6.258], [7.854, 3.281, 9.707], [1.577, 1.315, 11.284], [4.331, -0.1, 13.836], [7.532, 3.424, 6.77], [6.166, 4.485, 11.999], [3.947, 5.738, 9.009], [5.308, 9.598, 5.897], [4.627, 8.132, 5.546], [0.841, 7.464, 6.649], [4.285, 0.281, 5.48], [7.792, 4.856, 10.158], [6.305, 2.781, 10.054], [1.896, 9.934, 9.324], [9.719, 2.668, 12.075], [4.343, 5.45, 5.794], [10.369, 6.735, 9.307], [6.524, 5.614, 10.855], [9.677, 4.257, 12.499], [1.72, 5.138, 12.44], [3.856, 3.722, 11.404], [2.888, 5.814, 10.2], [9.065, 1.774, 13.196], [1.712, 0.873, 5.415], [0.199, 5.396, 11.954], [4.704, 2.516, 16.346], [3.619, 2.092, 20.398], [9.002, 5.543, 14.647], [2.501, 3.907, 18.679], [8.82, 7.339, 22.352], [0.745, 8.007, 13.576], [10.116, 2.087, 21.981], [2.205, 7.34, 20.88], [4.868, 2.088, 21.982], [6.34, 9.088, 20.59], [3.777, 9.055, 18.309], [5.526, 8.47, 15.376], [8.869, 5.587, 20.395], [1.455, 7.371, 16.653], [8.819, 0.341, 22.352], [10.116, 5.587, 21.98], [10.118, 9.087, 21.981], [7.453, 0.338, 20.877], [1.115, 4.054, 16.964], [2.387, 7.895, 14.673], [3.592, 2.063, 18.171], [5.028, 7.437, 17.916], [8.868, 9.087, 20.395], [3.57, 7.341, 22.356], [6.707, 7.21, 16.561], [1.7, 8.417, 11.779], [3.57, 3.844, 22.357], [2.204, 3.841, 20.881], [3.934, 5.578, 18.194], [7.199, 2.645, 16.781], [0.76, 3.838, 22.403], [3.57, 0.341, 22.355], [8.82, 3.84, 22.353], [1.091, 5.59, 20.592], [2.551, 7.301, 18.668], [8.87, 2.088, 20.394], [6.013, 7.337, 22.401], [10.16, 3.565, 18.244], [6.342, 2.087, 20.592], [9.691, 1.368, 16.509], [4.868, 9.087, 21.982], [0.921, 0.266, 17.296], [8.25, 5.789, 16.561], [6.012, 0.338, 22.403], [0.171, 6.79, 15.19], [1.091, 2.088, 20.593], [1.091, 9.09, 20.592], [7.454, 3.838, 20.877], [7.798, 8.96, 16.561], [2.203, 0.339, 20.881], [9.033, 5.391, 18.344], [1.952, 2.082, 16.886], [7.453, 7.338, 20.878], [8.817, 9.236, 18.282], [2.659, 5.551, 16.632], [7.346, 0.581, 14.853], [3.619, 9.089, 20.397], [4.867, 5.587, 21.981], [6.34, 5.588, 20.59], [3.62, 5.591, 20.397], [7.741, 3.87, 18.83], [7.708, 7.191, 14.568], [0.762, 7.338, 22.405], [7.587, 9.322, 12.406], [2.385, 0.367, 18.8], [8.733, 2.04, 18.279], [5.027, 3.628, 18.496], [2.476, 9.273, 16.822], [0.762, 0.337, 22.405], [0.345, 5.921, 17.688], [6.012, 3.837, 22.403], [7.914, 7.316, 18.655], [10.05, 9.4, 14.202], [0.032, 8.821, 17.276], [4.741, 0.262, 17.814], [8.104, 9.225, 14.36], [8.55, 2.353, 15.02], [0.471, 0.106, 11.241], [5.421, 0.356, 15.715], [7.612, 0.342, 18.736], [10.142, 0.407, 18.753], [7.733, 4.042, 14.47], [4.254, 8.054, 13.671], [4.084, 6.218, 12.571]]}, "notes_on_the_results": {"known_limit": "Where our DFT code holds a lanthanide's 4f shell in the core, it uses pslibrary's PAW files with an added f projector. That projector was set by agreement with VASP, so a repeat in VASP isn't wholly independent. "}, "run_times": ["melt and quench of 2 cells with the learned potential PET-MAD, 64 runs (155 atoms): 1,913 to 5,503 s each on 4 vCPUs (AMD EPYC, Intel Xeon).", "r²SCAN relaxation in our DFT code, 128 runs (155 atoms): 96 to 713 s each on 16 vCPUs (AMD EPYC, Intel Xeon).", "HSE06 single point in our DFT code, 4 runs (155 atoms): 552 to 812 s each on 16 vCPUs (AMD EPYC)."]}